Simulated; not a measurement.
{"material": "amorphous Al₃₇Sr₃₅Si₂₈ oxynitride with 15% N", "family": "silicate glasses and oxynitrides", "design": {"base": "Al", "second": "Sr", "second_percent": 35, "third": "Si", "third_percent": 28, "fourth": null, "fourth_percent": 0, "nitrogen": 15}, "nominal_atomic_percent": {"Al": 15.66, "N": 8.65, "O": 49.03, "Si": 11.85, "Sr": 14.81}, "method": "One cell of this glass, which learned potentials quenched from the melt and DFT then relaxed. One cell's values scatter about the glass's. Springs kept the hot anions from pairing. So fast a quench leaves more disorder than a real glass has, and the composition may really crystallise or unmix. VASP then calculated the cells in r²SCAN+rVV10 at one k-point, without spin. A cell counts as relaxed if no force is over 0.15 eV/Å. A learned potential proposes how the ions follow a strain or a field, and directions in which it slides are pinned. That can leave one cell's modulus a fifth too high. The moduli are Voigt's averages, an upper bound. Neighbours are counted within 1.32 times the cation's usual distance to its three nearest anions, and their means are over the cations. The mean bond length averages each kind of bond's median. The formation energy is from the elements' crystals and molecules, whose runs had their own cutoff and k-meshes, with no correction. The electrons' responses are plain r²SCAN's. The spectrum is of independent electrons on a finer mesh, with the empty bands raised by HSE06's shift. Tauc's line is fitted where α is 30,000 to 200,000 per cm, and no gap is given where it ends well below the cells' lowest transitions. The index is at 633 nm, from ε∞ in a finite field, with that spectrum's dispersion.", "check_against_measurements": {"summary": "Against measurements on dense films and bulk glasses of oxides and oxynitrides, this method's mean error, and its root-mean-square error in a change, were: density 1% low and 5% (45 cases); Young's modulus 18% low and 21% (29 cases); index 1% high and 3% (34 cases); dielectric constant κ 3% low and 37% (76 cases); Tauc gap 13% low and 23% (31 cases, and 1 with no value). Over amorphous materials of all sorts, they were 1% high and 2% for 50 bond lengths, and 1% high and 13% for 53 coordination numbers. No formation energy or thermal conductivity was compared.", "properties": {"density": {"bar": "met", "least_change_taken_as_resolved": "12%"}, "Young's modulus": {"bar": "missed, with an error in a change of 21% (23% among films), against a bar of 11% and 64% for predicting no change", "least_change_taken_as_resolved": "26%"}, "refractive index": {"bar": "missed, with an error in a change of 4.1% among films, against a bar of 3.5% and 19% for predicting no change", "least_change_taken_as_resolved": "7%"}, "dielectric constant κ": {"bar": "missed, with an error in a change of 37% (45% among films), against a bar of 15% and 90% for predicting no change", "least_change_taken_as_resolved": "45%"}, "Tauc gap": {"bar": "missed, with an error in a change of 23%, against a bar of 9% and 39% for predicting no change", "least_change_taken_as_resolved": "26%"}, "mean bond length": {"bar": "missed, with an error in a change of 2.7% among films, against a bar of 2% and 22% for predicting no change", "least_change_taken_as_resolved": "4%"}, "mean coordination number": {"bar": "missed, with an error in a change of 13% (15% among films), against a bar of 10% and 69% for predicting no change", "least_change_taken_as_resolved": "17%"}}}, "atoms_in_the_cell": {"Al": 15, "N": 9, "O": 48, "Si": 12, "Sr": 15}, "density_g_per_cm3": 3.348, "youngs_modulus_gpa": 94.88, "mean_coordination": 5.024, "mean_bond_length_angstrom": 2.164, "formation_energy_ev_per_atom": -2.893, "static_dielectric_constant": 8.147, "refractive_index": 1.681, "tauc_gap_ev": 4.516, "bulk_modulus_gpa": 67.851, "shear_modulus_gpa": 37.445, "electronic_dielectric_constant": 2.768, "hse06_gap_between_levels_at_gamma_ev": 3.9, "failures": [], "structure_from_the_learned_potential": {"cubic_cell_side_angstrom": 11.39, "positions_angstrom": {"Al": [[1.576, 3.944, 1.155], [8.986, 10.911, 5.445], [8.561, 8.281, 11.316], [9.29, 9.874, 2.278], [4.608, 8.035, 3.069], [0.592, 10.47, 0.749], [4.375, 9.427, 5.92], [7.815, 2.762, 1.374], [2.788, 11.21, 3.605], [11.085, 6.144, 7.637], [2.866, 1.127, 1.372], [7.514, 6.967, 3.991], [6.224, 4.264, 3.32], [0.646, 0.075, 6.13], [3.669, 10.139, 0.698]], "N": [[4.125, 0.61, 0.073], [1.856, 4.497, 2.845], [0.382, 4.805, 0.153], [8.526, 9.928, 6.889], [5.736, 9.41, 7.116], [2.181, 10.793, 1.794], [3.217, 9.242, 10.569], [4.862, 9.439, 1.906], [6.778, 8.121, 0.092]], "O": [[0.521, 6.098, 4.375], [2.567, 4.321, 9.918], [9.994, 5.345, 6.563], [0.3, 4.98, 8.769], [2.208, 4.305, 5.528], [6.47, 2.616, 3.902], [7.542, 7.733, 5.578], [8.945, 6.815, 10.266], [7.521, 10.022, 2.027], [6.382, 7.654, 2.808], [5.87, 2.126, 6.375], [0.717, 8.74, 0.225], [4.86, 5.75, 10.232], [4.042, 10.763, 4.795], [9.303, 2.445, 2.178], [8.356, 3.078, 5.773], [7.154, 4.33, 1.855], [10.362, 0.59, 5.797], [7.589, 0.596, 5.087], [10.189, 7.611, 8.039], [7.4, 3.876, 8.879], [1.522, 0.387, 4.662], [0.468, 0.059, 10.667], [3.613, 1.312, 2.971], [3.448, 6.779, 2.643], [8.342, 2.997, 11.087], [1.142, 9.11, 8.939], [4.856, 3.188, 10.875], [9.564, 8.444, 1.307], [1.018, 0.924, 7.584], [10.513, 10.969, 1.607], [2.95, 8.926, 6.932], [11.35, 3.378, 4.511], [9.155, 6.769, 3.48], [8.961, 9.235, 9.834], [7.526, 7.64, 8.142], [6.476, 1.47, 9.909], [4.509, 4.464, 3.353], [8.949, 1.595, 8.904], [4.437, 8.103, 4.771], [6.934, 5.36, 4.459], [1.566, 2.227, 1.019], [0.46, 9.717, 6.496], [3.352, 4.71, 0.891], [1.718, 6.82, 10.111], [6.414, 1.698, 1.13], [9.526, 10.029, 4.011], [1.042, 7.18, 7.026]], "Si": [[5.425, 1.668, 11.214], [3.353, 5.181, 2.503], [1.162, 5.248, 10.125], [1.408, 8.731, 7.372], [7.815, 2.521, 9.61], [1.765, 8.445, 10.391], [7.116, 2.157, 5.345], [7.278, 8.792, 6.82], [3.969, 4.541, 10.709], [1.073, 4.549, 4.375], [6.442, 8.849, 1.535], [8.936, 7.832, 8.984]], "Sr": [[5.154, 8.07, 9.487], [2.434, 0.169, 9.389], [9.306, 4.401, 3.861], [10.659, 2.099, 11.373], [10.949, 1.186, 3.401], [10.208, 7.896, 5.353], [10.584, 2.895, 6.951], [2.809, 6.592, 5.527], [11.264, 6.823, 1.785], [10.363, 10.812, 8.655], [7.134, 5.387, 11.005], [6.729, 0.243, 7.707], [5.941, 0.214, 3.087], [7.586, 5.201, 6.898], [3.71, 2.466, 5.101]]}}, "structure_relaxed_by_dft": {"cubic_cell_side_angstrom": 11.353, "positions_angstrom": {"Al": [[1.532, 3.92, 1.13], [8.981, 10.895, 5.427], [8.556, 8.287, 11.282], [9.268, 9.888, 2.26], [4.602, 8.014, 3.06], [0.592, 10.428, 0.72], [4.387, 9.404, 5.905], [7.759, 2.765, 1.403], [2.792, 11.162, 3.573], [11.066, 6.108, 7.561], [2.834, 1.116, 1.353], [7.478, 6.935, 3.975], [6.152, 4.254, 3.339], [0.66, 0.083, 6.088], [3.65, 10.096, 0.697]], "N": [[4.087, 0.598, 0.049], [1.79, 4.517, 2.81], [0.348, 4.735, 0.086], [8.552, 9.885, 6.867], [5.748, 9.387, 7.105], [2.162, 10.735, 1.791], [3.203, 9.186, 10.542], [4.848, 9.428, 1.907], [6.77, 8.137, 0.08]], "O": [[0.53, 6.117, 4.384], [2.574, 4.3, 9.832], [9.953, 5.331, 6.491], [0.305, 4.914, 8.666], [2.195, 4.288, 5.501], [6.442, 2.621, 3.933], [7.542, 7.718, 5.55], [8.952, 6.806, 10.257], [7.501, 10.026, 2.031], [6.373, 7.643, 2.79], [5.78, 2.051, 6.388], [0.693, 8.694, 0.207], [4.85, 5.746, 10.183], [4.04, 10.73, 4.774], [9.241, 2.442, 2.216], [8.277, 3.06, 5.861], [7.085, 4.329, 1.873], [10.346, 0.617, 5.784], [7.566, 0.592, 5.102], [10.186, 7.567, 8.005], [7.36, 3.887, 8.871], [1.544, 0.411, 4.635], [0.524, 0.049, 10.595], [3.609, 1.299, 2.937], [3.446, 6.763, 2.629], [8.292, 3.007, 11.086], [1.134, 9.081, 8.896], [4.851, 3.192, 10.858], [9.544, 8.441, 1.322], [1.062, 0.916, 7.544], [10.471, 10.98, 1.546], [2.969, 8.916, 6.929], [11.299, 3.376, 4.506], [9.111, 6.696, 3.454], [8.968, 9.223, 9.794], [7.526, 7.611, 8.121], [6.458, 1.472, 9.89], [4.437, 4.424, 3.343], [8.945, 1.614, 8.916], [4.447, 8.074, 4.766], [6.848, 5.36, 4.48], [1.502, 2.198, 1.068], [0.475, 9.687, 6.443], [3.305, 4.702, 0.865], [1.688, 6.774, 10.032], [6.373, 1.688, 1.15], [9.534, 10.031, 3.987], [1.067, 7.148, 6.987]], "Si": [[5.39, 1.659, 11.19], [3.302, 5.169, 2.483], [1.142, 5.195, 10.041], [1.418, 8.702, 7.33], [7.783, 2.533, 9.603], [1.748, 8.393, 10.343], [7.051, 2.139, 5.385], [7.29, 8.764, 6.801], [3.953, 4.534, 10.664], [1.05, 4.556, 4.358], [6.425, 8.851, 1.531], [8.942, 7.806, 8.958]], "Sr": [[5.158, 8.08, 9.472], [2.49, 0.098, 9.299], [9.223, 4.349, 3.93], [10.593, 2.042, 11.305], [10.953, 1.215, 3.358], [10.194, 7.864, 5.295], [10.572, 2.892, 6.973], [2.848, 6.545, 5.53], [11.182, 6.745, 1.763], [10.379, 10.776, 8.612], [7.12, 5.387, 10.988], [6.768, 0.228, 7.727], [5.927, 0.226, 3.119], [7.564, 5.213, 6.903], [3.629, 2.401, 5.109]]}}, "run_times": ["melt and quench on the learned potential PET-MAD-S 1.6 (with VASP's single points, to correct its pressure), 6 runs (97 to 104 atoms): 7,102 to 10,450 s each on 4 vCPUs (AMD EPYC).", "r²SCAN+rVV10 relaxation in VASP, 6 runs (97 to 104 atoms): 353 to 974 s each on 16 vCPUs (AMD EPYC, Intel Xeon).", "r²SCAN response to a field in VASP, 4 runs (97 to 102 atoms): 1,042 to 1,451 s each on 16 vCPUs (AMD EPYC).", "r²SCAN+rVV10 force constants in VASP, 4 runs (97 to 102 atoms): 403 to 619 s each on 16 vCPUs (AMD EPYC, Intel Xeon).", "r²SCAN+rVV10 elastic constants in VASP, 6 runs (97 to 104 atoms): 592 to 1,307 s each on 16 vCPUs (AMD EPYC, Intel Xeon).", "HSE06 levels in VASP, 4 runs (97 to 102 atoms): 141 to 295 s each on 16 vCPUs (AMD EPYC).", "r²SCAN optical spectrum in VASP, 4 runs (97 to 102 atoms): 340 to 524 s each on 16 vCPUs (AMD EPYC, Intel Xeon)."]}